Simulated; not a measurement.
{"property": "core-level binding energies and their shifts (XPS)", "surface": "hydroxylated monoclinic ZrO₂(-111), with 4.5 bridging OH per nm²", "species": "CHF3 (trifluoromethane), adsorbed whole. 1 of its F is bonded to 1 Zr of the surface.", "structure_from": "r²SCAN+rVV10 in our DFT code relaxed it, after a search with a learned potential. It's the lowest structure found in which the adsorbate stays whole, and its reactions, which may lead lower, weren't searched for. In that functional it lies at -0.62 eV from the clean slab and the free adsorbate.", "series": ["Core levels after adsorption of the fluoromethanes on hydroxylated monoclinic ZrO₂(-111), with 4.5 bridging OH per nm², changing the number of F", "Core levels after adsorption of compounds of C on hydroxylated monoclinic ZrO₂(-111), with 4.5 bridging OH per nm², changing the ligands", "Core levels after adsorption of CHF3 on hydroxylated crystalline oxides, changing the oxide", "Core levels after adsorption of CHF3 on monoclinic ZrO₂(-111), changing how the surface is ended"], "slab": "The slab was cut from the bulk crystal, with 3 trilayers, of which the lowest is held. Water was split on it, at places that were sought with the learned potential PET-MAD and ranked in r²SCAN+rVV10. Its back has the same ending, which is held too. Here its cell has 13 H, 78 O, 36 Zr, C and 3 F in all, on 1.33 nm², which makes 0.75 of the added species per nm². Every OH bridges two Zr, whereas half of those on the like face of HfO₂ are terminal, so the two differ in their sites as well as their cation.", "definition": "A binding energy is the energy that takes one electron out of that atom's core shell, with the other electrons relaxed and the nuclei held, as in the main line of an X-ray photoelectron spectrum (XPS). It counts from the clean face's vacuum level, with the substrate's own lines held where they are on the clean face, as spectra are aligned in practice. A measured spectrum counts from the sample's Fermi level, and so lies several eV lower, so it's the distances between the lines here, the substrate's included, that compare with one. A shift is this line less the other, so that a positive one is a higher binding energy. Its initial-state part is the change in the depth of the shell's Kohn–Sham level without a hole, and its final-state part is the rest, which is negative where the hole is better screened. Satellites, multiplets and vibrations are left out.", "method": "Plane-wave PAW DFT in VASP 6.6.1, in r²SCAN, HSE06 and PBEsol, all on that one structure, with a cutoff of 450 eV, real-space projectors, Gaussian smearing of 0.05 eV, the Γ point, and the Coulomb kernel cut off across the vacuum. The PAW files are H, O, Zr_sv, C and F. Each energy is the difference of two self-consistent total energies, with and without the hole (ΔSCF). The hole is spherical and has no spin, and the rest of the core is frozen. The runs have no spin. The electron leaves the slab. Our own classical correction turns the thin slab, with a hole in every cell, into a thick solid with one hole. It treats the hole as a charge in a layered dielectric (after Komsa and Pasquarello, Phys. Rev. Lett. 110, 095505, 2013), whose permittivity is the slab's own answer to a field in r²SCAN. With a hole the bands' fillings are held, with few or no empty bands, so VASP's warnings of too few bands and of their order are expected. The energy is minimised until a step gains under 3 meV, or for at most 16 steps (twice, if those still gain over 30), in PBEsol from the ground state's orbitals, and then in each other functional from the last one's. That aims at the state which grows out of the ground state, though where the hole pulls an empty level down, electrons can drift into it. Charges are Bader's, from critic2, and count the hole's own. They're only a rough guide to a shift, since a hole makes its atom's basin swell, and the border between two atoms of one element moves easily. So a species' gain of Bader electrons overstates what the hole draws from the slab, most of all where its atom is bonded to the surface. A bond here is a distance within about 0.4 Å of the sum of two covalent radii.", "scale": "The calculation gives only differences, so each functional is made to match one measured line of each element, which no shift depends on: F 1s at 694.31 eV in HF gas (as given by Beach, 1985); C 1s at 290.84 eV in CH4 gas (as given by Wang and Chong, 2025); Zr 3d5/2 at 178.8 eV from the Fermi level in zirconium (as given by the X-Ray Data Booklet), with HSE06 made to match r²SCAN on ZrCl4 gas instead; O 1s at 539.9 eV in H2O gas (as given by Ozaki et al., 2016). ", "known_errors": "Our lab check was on OH, water and small molecules on oxides, half of them on TiO₂. r²SCAN missed 14 measured shifts between two lines of one element in one sample by 0.30 eV on average, or 11% of their mean size (HSE06 by 0.31 eV and PBEsol by 0.29 eV), and by 1.1 at most, and had the right sign in 14 of the 14 of 0.2 eV or more. It missed 4 distances between lines of unlike elements by 0.34 eV on average, or 0.16% (HSE06 by 0.26 eV and PBEsol by 0.53 eV), and by 0.5 at most. That met our own marks. It had no case like this one, with such a species on this sort of substrate, so these values' errors may be larger. A transition metal's own line in a compound is less sure: r²SCAN missed 6 measured shifts of Ti, Cr, Fe and Co between gases by 0.45 eV on average, or 18% (HSE06 by 0.30 eV). The scale of Zr is set in a metallic crystal, and carries over to other materials less well. On such scales r²SCAN's binding energies of gases were off from measurements by -0.1 to +0.1 eV for Sn, -1.2 to -0.3 eV for Ti, -1.1 to -0.3 eV for Cr, +0.3 to +0.4 eV for Fe and +0.2 to +0.9 eV for Co (at most 0.3%), and no other element was tested. A distance between such a line and another element's has that error too, and shifts between like compounds should be surer. On the molecules by which we chose the PAW files, r²SCAN's shifts differed on average from those of all-electron PySCF, whose whole core relaxes, by 0.03 eV for F (3%; 8 molecules; 0.01 eV in the final-state part alone), 0.05 eV for C (1%; 10 molecules; 0.03 eV in the final-state part alone), 0.05 eV for Zr (2%; 4 molecules; 0.05 eV in the final-state part alone) and 0.03 eV for O (2%; 8 molecules; 0.05 eV in the final-state part alone). In tests on a few insulators and semiconductors, a line moved by 0.03 eV on average and 0.16 at most with the holes twice as far apart, at the same coverage (21 holes, in PBEsol); by 0.03 eV on average and 0.10 at most with a thicker slab (9 holes, in PBEsol); by 0.01 eV on average and 0.08 at most with a finer k-mesh (15 holes, in PBEsol); by 0.03 eV on average and 0.13 at most with a cutoff of 600 eV and exact projectors (9 holes, in r²SCAN). Between our thin slabs of one compound, the distance of the substrate's own lines from each other varies by up to about 0.4 eV (0.7 in SrTiO₃). No shift of a surface species from a free molecule was checked against measurements, and such a one also has the error of the face's vacuum level. The lines are for this coverage, and include the field of the species in the other cells. In three PBEsol tests outside metals, a quarter of the coverage moved a line by 0.14 to 0.37 eV, or 14 to 27% of the species' change to the vacuum level. A line also depends on its structure: bonds 0.02 Å shorter moved one molecule's Hf 4f by 0.22 eV.", "substrate": {"about": "Its own lines are of a hole on one atom near the clean slab's middle, which is only 5 Å under its outermost atoms, moved by their initial-state shifts to the mean of that element's atoms there.", "binding_energy_eV": {"Zr 3d5/2": {"r²SCAN": 186.1, "HSE06": 186.12, "PBEsol": 185.78}, "O 1s": {"r²SCAN": 534.66, "HSE06": 534.63, "PBEsol": 534.83}}, "standard_deviation_of_those_atoms'_levels_in_r²SCAN_eV": {"Zr": 0.05, "O": 0.22}, "electronic_permittivity_in_the_slab's_middle_in_r²SCAN": 4.9, "change_of_the_vacuum_level_from_the_clean_face's_in_r²SCAN_eV": 0.03}, "lines": [{"line": "F 1s", "atom": "F1", "which_is": "F in CHF3, bonded to C, and to Zr of the surface", "atoms_like_it_with_itself": 1, "bond_lengths_ang": {"C": [1.37], "surface Zr": [2.58]}, "height_over_the_clean_face's_outermost_heavy_atom_ang": 0.9, "binding_energy_eV": {"r²SCAN": 693.29, "HSE06": 693.3, "PBEsol": 693.18}, "shifts": [{"from": "free CHF3's F bonded to C", "eV": {"r²SCAN": -1.27, "HSE06": -1.27, "PBEsol": -1.37}, "initial-state_part_in_r²SCAN_eV": 0.5, "final-state_part_in_r²SCAN_eV": -1.77}], "in_r²SCAN": {"bader_charge_without_and_with_the_hole_e": [-0.69, 0.04], "species'_gain_of_bader_electrons_with_the_hole": 0.09, "correction_for_the_hole's_images_already_included_eV": 2.63}}, {"line": "C 1s", "atom": "C2", "which_is": "C in CHF3, bonded to H and 3 F", "atoms_like_it_with_itself": 1, "bond_lengths_ang": {"H": [1.09], "F": [1.33, 1.34, 1.37]}, "height_over_the_clean_face's_outermost_heavy_atom_ang": 1.6, "doubt": "Its energy was slow to settle, probably as electrons drifted into a level that the hole pulls down. So every functional's value may include some or all of that transfer, and a measured line may be split, or lie higher. ", "binding_energy_eV": {"r²SCAN": 297.59, "HSE06": 297.82, "PBEsol": 297.27}, "shifts": [{"from": "free CHF3's C bonded to H and 3 F", "eV": {"r²SCAN": -1.49, "HSE06": -1.43, "PBEsol": -1.59}, "initial-state_part_in_r²SCAN_eV": 0.05, "final-state_part_in_r²SCAN_eV": -1.54}], "in_r²SCAN": {"bader_charge_without_and_with_the_hole_e": [1.77, 0.86], "species'_gain_of_bader_electrons_with_the_hole": 0.13, "correction_for_the_hole's_images_already_included_eV": 2.69}}, {"line": "F 1s", "atom": "F3", "which_is": "F in CHF3, bonded to C", "atoms_like_it_with_itself": 2, "bond_lengths_ang": {"C": [1.33]}, "height_over_the_clean_face's_outermost_heavy_atom_ang": 2.9, "binding_energy_eV": {"r²SCAN": 693.69, "HSE06": 693.72, "PBEsol": 693.61}, "shifts": [{"from": "free CHF3's F bonded to C", "eV": {"r²SCAN": -0.87, "HSE06": -0.85, "PBEsol": -0.94}, "initial-state_part_in_r²SCAN_eV": 0.29, "final-state_part_in_r²SCAN_eV": -1.16}], "in_r²SCAN": {"bader_charge_without_and_with_the_hole_e": [-0.66, 0.09], "species'_gain_of_bader_electrons_with_the_hole": 0.08, "range_of_the_like_atoms'_initial-state_shifts_from_this_one_eV": [0.0, 0.05], "correction_for_the_hole's_images_already_included_eV": 2.87}}, {"line": "Zr 3d5/2", "atom": "Zr4", "which_is": "surface Zr bonded to 6 O, and to F of the species", "atoms_like_it_with_itself": 1, "bond_lengths_ang": {"O": [1.99, 2.06, 2.09, 2.1, 2.21, 2.32], "species F": [2.58]}, "height_over_the_clean_face's_outermost_heavy_atom_ang": -1.6, "binding_energy_eV": {"r²SCAN": 185.92, "HSE06": 185.94, "PBEsol": 185.63}, "shifts": [{"from": "the substrate's own line", "eV": {"r²SCAN": -0.18, "HSE06": -0.18, "PBEsol": -0.15}, "initial-state_part_in_r²SCAN_eV": -0.3, "final-state_part_in_r²SCAN_eV": 0.12}], "in_r²SCAN": {"bader_charge_without_and_with_the_hole_e": [2.64, 2.69], "correction_for_the_hole's_images_already_included_eV": 2.18}}], "agreement_of_the_functionals": {"shifts_whose_sign_they_agree_on": 4, "shifts_whose_sign_they_disagree_on": 0, "their_mean_span": "0.10 eV, or 10% of the shifts' mean size"}, "clean_face's_top_atoms'_binding_energies_in_r²SCAN_eV": ["Zr bonded to 7 O, 1.2 Å deep: 186.55", "Zr bonded to 6 O, 1.7 Å deep: 185.88", "Zr bonded to 7 O, 2.0 Å deep: 186.24"], "structure": {"about": "In Å, with z along the outward normal. The atoms with lines are numbered, and the rest of the species and the slab's nearest atoms follow.", "cell_ang": [[11.97, 0.0, 0.0], [-4.981, 11.115, 0.0], [0.0, 0.0, 23.0]], "atoms": ["F1 0.00 0.00 0.00", "C2 -0.84 0.85 0.67", "F3 -0.60 0.70 1.96", "Zr4 -0.28 -0.24 -2.55", "H -0.71 1.87 0.31", "F -2.09 0.43 0.42", "O -0.34 -0.61 -4.50", "O -0.70 1.74 -2.17", "O 1.70 0.39 -2.71", "O -1.56 -1.75 -1.86", "O 0.96 -2.01 -2.10", "O -1.86 3.36 -0.90", "H -3.97 -0.33 -0.65", "O -2.44 0.26 -3.25", "H -2.31 4.11 -0.51", "O 1.80 2.77 -1.18", "O -4.49 -0.94 -1.19", "Zr 0.09 3.78 -2.20", "H 3.30 0.39 -0.52", "Zr 2.88 -1.41 -2.63", "Zr -2.10 0.37 -5.36", "Zr -3.36 -1.72 -2.93", "Zr -0.59 -3.66 -2.17", "H 2.32 3.40 -0.67", "Zr -2.77 2.30 -2.63"]}, "run_times": ["the ground state of a slab in VASP, in PBEsol and then r²SCAN and then HSE06, with its answer to a field (131 atoms): 2,570 s on 16 vCPUs (Intel Xeon).", "a core hole of a slab in VASP, in PBEsol and then r²SCAN and then HSE06, 4 runs (131 atoms): 1,646 to 2,025 s each on 16 vCPUs (AMD EPYC, Intel Xeon)."]}